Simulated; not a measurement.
{"material": "A free film of polar orthorhombic (Pca2₁) HfO2 with (011) faces, 8 layers of cations thick, at +1.5% biaxial strain, with 1 × (OH⁻ added on the polarisation's positive face and H⁺ added on its negative one) in the cell", "series": ["A free film of polar orthorhombic (Pca2₁) HfO2 with (011) faces, 8 layers of cations thick, with 1 × (OH⁻ added on the polarisation's positive face and H⁺ added on its negative one) in the cell. What changes is the strain.", "A free film of polar orthorhombic (Pca2₁) HfO2 with (011) faces, 8 layers of cations thick, at +1.5% biaxial strain. What changes is what cancels the polarisation's bound charge.", "A free film of a compound in the phase polar orthorhombic (Pca2₁) with (011) faces, 8 layers of cations thick, at +1.5% biaxial strain, with 1 × (OH⁻ added on the polarisation's positive face and H⁺ added on its negative one) in the cell. What changes is the compound."], "method": "Plane-wave PAW DFT in VASP 6.6.1, with static nuclei and a 600 eV cutoff, on a neutral periodic film of Hf16O33H2 with 14 Å of vacuum and a dipole correction. It was cut from the crystal's r²SCAN+rVV10 structure (indexed on a cell of 5.225, 5.015 and 5.038 Å at 90.0°, 90.0° and 90.0°), with a face of 5.303 × 7.215 Å at 90.0°. Energies are on a 2×1 k-mesh that is shifted off Γ. Levels are on a 2×2 one with Γ, which can miss a band's edge, and so are HSE06's energies, as differences from r²SCAN+rVV10's. One-shot HSE06 is HSE06's energy and levels on r²SCAN+rVV10's orbitals, without self-consistency. There is no vibrational energy, substrate or electrode. The learned potential PET-MAD, with an electrostatic term of ours, relaxed 792 arrangements of a face on 1 cut of the crystal, with the inside held, and then 45 whole films. It also relaxed 5 starts made from the forms that like films take at another thickness or strain, in a smaller cell or in a like compound. With steps from PET-MAD, r²SCAN+rVV10 relaxed 3 structures, and this is the lowest that keeps the phase. The others ended +0.02 and +0.22 eV from it. No larger cell was searched, and no other phase unless this film or a like one fell into it. Every atom was free, with no symmetry. The other functionals' values are single points on that structure and on its crystal's. By our own marks, a film keeps its phase if at most a twentieth of its middle layers' bonds break, as few are new, and as vectors they lie within 0.35 Å of the crystal's on average. A bond that moves by over 1.2 Å counts as broken.", "known_errors": ["We have no measured energy for this sort of ending.", "The crystals' ionisation energies in HSE06, one-shot or self-consistent, against 9 from photoemission on oxides and GaN: 7% off on average (our mark is 10%), and 3 are too large in size; the changes between them are 71% off (mark 50%), and 24 of 27 go the right way. This missed our marks.", "A search with twice the effort, from another seed, found a lower form, by over 0.02 J/m², in 3 of 34 films with an ending or moved ions that keep their phase. The largest gain was 0.09 J/m², or 8% of their mean surface energy.", "The records give the forms so found, but a film with no such start may have missed as much.", "With hydrogen on the faces, the levels depend on which of several nearly tied arrangements is lowest. In 33 of our first 94 watered films with several forms, those within 0.1 eV of each other differed by over 0.5 eV in the vacuum's step, and by up to 1.9 eV, or 30% of an ionisation energy.", "In PBEsol, Quantum ESPRESSO's energies for each area differ from VASP's by 1.1% on average, in 82 of our bare films.", "On average over the 348 of our bare HfO2 films that had both, one-shot HSE06 differs from self-consistent HSE06 by 0.3% in the energy for each area, +0.05 eV (+0.6%) in the ionisation energy and +0.13 eV (+2.5%) in the gap.", "Another code, our DFT code, with its own PAW files, puts the polar, antipolar and tetragonal crystals' r²SCAN+rVV10 energies over the monoclinic's within 2.1 meV per cation of VASP's, and within 3.5%."], "doubts": ["Some of these results are doubtful; see the notes after them."], "thickness_at_the_crystal's_density_nm": 1.4, "r²SCAN+rVV10_phase": "Of the 81 bonds that its middle has as cut, it has broken 0, and it has made 1 new. As vectors they lie 0.11 Å from the crystal's. The coordination there is 6.7. So it keeps its phase.", "energies": {"about": "The film's energy over that of its crystal under the same strain and the gases, for the area of its two faces, so it's their mean. The cell takes up 1 H2O, as free molecules at 0 K.", "surface_energy_J_per_m2": {"r²SCAN+rVV10": 1.482, "r²SCAN": 1.257, "PBEsol": 1.163, "LDA": 1.319, "one-shot HSE06": 1.153, "HSE06": 1.148, "spread_as_percent_of_the_main_value": 23}, "the_compound's_usual_phase": "monoclinic (P2₁/c)", "the_film's_energy_over_that_phase's_crystal_and_the_gases_meV_per_cation": {"r²SCAN+rVV10": 505.6, "r²SCAN": 448.9, "PBEsol": 424.1, "LDA": 478.5, "one-shot HSE06": 431.2, "HSE06": 430.5}, "its_own_crystal's_part_of_that_meV_per_cation": {"r²SCAN+rVV10": 63.0, "r²SCAN": 73.6, "PBEsol": 76.9, "LDA": 84.8, "one-shot HSE06": 87.1, "HSE06": 87.7}, "energy_of_the_change_from_the_bare_film_eV": {"for": "each pair of charges", "r²SCAN+rVV10": -2.883, "r²SCAN": -2.703, "PBEsol": -2.541, "LDA": -2.837, "one-shot HSE06": -2.448, "HSE06": -2.435, "methods_agree_on_the_sign": "yes"}}, "r²SCAN+rVV10_stress": {"about": "The film's stress beyond its crystal's, as the mean of its two faces. It's positive where a face would shrink, and x is along the cell's first axis.", "surface_stress_N_per_m": {"xx": -0.36, "yy": 3.77, "xy": 0.04}, "the_crystal's_own_GPa": {"xx": 6.23, "yy": 5.34, "xy": 0.01}}, "r²SCAN+rVV10_polarisation": {"the_crystal's_bound_charge_by_formal_charges": "0.85 e on each face of the cell (35 μC/cm²), positive on the bottom", "opposite_charge_of_the_moved_ions_e": 1, "cations'_mean_shift_against_the_anions_along_x_y_and_the_normal_A": {"in_the_crystal": [0.0, 0.204, -0.186], "in_the_film's_middle": [0.002, 0.214, -0.206]}, "about_that_shift": "The film's is the crystal's, plus the mean change in each middle cation's offset from the centre of the 8 anions that are its nearest in the unstrained crystal.", "that_shift_in_the_middle_along_the_crystal's_as_percent_of_it": 108}, "levels_eV": {"the_top's_vacuum_over_the_bottom's": {"r²SCAN+rVV10": -1.56, "r²SCAN": -1.58, "PBEsol": -1.41, "LDA": -1.35, "HSE06": -1.75}, "about_the_edges": "Against the vacuum beside each face. The film's own edges are its last filled and first empty levels, wherever in the film they lie. The crystal's edges are those of the bulk, placed by the mean potential at the middle layers' cations, so they leave out surface states and confinement.", "the_film's_own_edges": {"r²SCAN+rVV10": {"top": {"ionisation_energy": 5.42, "electron_affinity": 1.52}, "bottom": {"ionisation_energy": 6.99, "electron_affinity": 3.09}, "gap": 3.9}, "one-shot HSE06": {"top": {"ionisation_energy": 6.18, "electron_affinity": 1.24}, "bottom": {"ionisation_energy": 7.74, "electron_affinity": 2.81}, "gap": 4.94}, "HSE06": {"top": {"ionisation_energy": 6.0, "electron_affinity": 1.31}, "bottom": {"ionisation_energy": 7.75, "electron_affinity": 3.06}, "gap": 4.69}}, "the_crystal's_edges": {"r²SCAN+rVV10": {"top": {"ionisation_energy": 5.98, "electron_affinity": 1.04}, "bottom": {"ionisation_energy": 7.55, "electron_affinity": 2.61}, "gap": 4.94}, "one-shot HSE06": {"top": {"ionisation_energy": 6.73, "electron_affinity": 0.54}, "bottom": {"ionisation_energy": 8.3, "electron_affinity": 2.11}, "gap": 6.19}, "HSE06": {"top": {"ionisation_energy": 6.63, "electron_affinity": 0.53}, "bottom": {"ionisation_energy": 8.38, "electron_affinity": 2.28}, "gap": 6.1}}, "change_in_the_crystal's_ionisation_energy_from_the_bare_film_as_the_faces'_mean": {"r²SCAN+rVV10": 0.48, "one-shot HSE06": 0.49, "HSE06": 0.53, "methods_agree_on_the_sign": "yes"}}, "r²SCAN+rVV10_structure": {"about": "Coordinations are Hoppe's effective ones, with their weighted bond lengths. An anion's charge is Bader's, with its hydrogens'. A face's anions are those down to 1.2 Å under its outer layer of cations.", "space_group_within_0.05_A": "P1", "its_cut_leaves_two_like_faces": false, "the_crystal": {"coordination": 6.7, "bond_A": 2.139, "bader_charge_e": 2.67, "anions": ["4 O on 3 cations at 2.11 Å, -1.32 e", "4 O on 4 cations at 2.19 Å, -1.34 e"]}, "layers_of_cations_from_the_top": {"coordination": [5.3, 6.8, 6.6, 6.7, 6.7, 6.8, 6.5, 5.5], "bond_A": [2.085, 2.147, 2.136, 2.138, 2.14, 2.143, 2.14, 2.08], "bader_charge_e": [2.61, 2.68, 2.66, 2.67, 2.66, 2.66, 2.65, 2.61]}, "spacings_between_them_A": [1.556, 1.857, 1.705, 1.809, 1.692, 1.958, 1.352], "their_changes_from_the_crystal's_percent": [-11.4, 5.7, -2.9, 3.0, -3.6, 11.5, -23.0], "each_face's_anions_and_any_foreign_ones_inside": {"top": ["1 O on 2 cations at 2.06 Å, -1.32 e", "3 O on 3 cations at 2.12 Å, -1.32 e", "1 OH on 2 cations at 2.20 Å, -0.71 e"], "bottom": ["1 O on 2 cations at 1.98 Å, -1.26 e", "3 O on 3 cations at 2.11 Å, -1.30 e", "1 OH on 1 cation at 1.93 Å, -0.63 e"]}, "cell_A": [[5.303, 0.0, 0.0], [0.0, 7.215, 0.0], [0.0, 0.0, 29.6]], "fractional_positions": {"H": "0.9819 0.8983 0.7632; 0.0689 0.8597 0.2368", "O": "0.3989 0.9669 0.7570; 0.2646 0.4904 0.7420; 0.8691 0.8620 0.7392; 0.7253 0.4475 0.7324; 0.1193 0.2031 0.6970; 0.2199 0.7424 0.6812; 0.6297 0.1330 0.6796; 0.7176 0.7113 0.6716; 0.3545 0.4560 0.6392; 0.8544 0.3903 0.6241; 0.2596 0.9958 0.6223; 0.7590 0.9568 0.6112; 0.1215 0.7094 0.5790; 0.2233 0.2482 0.5626; 0.6265 0.6365 0.5626; 0.7266 0.2119 0.5532; 0.3676 0.9576 0.5217; 0.2693 0.5010 0.5030; 0.8636 0.8889 0.5023; 0.7606 0.4634 0.4946; 0.1235 0.2095 0.4629; 0.6175 0.1295 0.4436; 0.2339 0.7563 0.4426; 0.7334 0.7124 0.4329; 0.8455 0.3737 0.3943; 0.3124 0.4662 0.3923; 0.2502 0.0131 0.3820; 0.7480 0.9662 0.3709; 0.6750 0.6118 0.3330; 0.1625 0.7300 0.3328; 0.2512 0.2520 0.3197; 0.7695 0.2377 0.3166; 0.0018 0.9494 0.2573", "Hf": "0.4442 0.2268 0.7320; 0.5055 0.7104 0.7301; 0.0073 0.4838 0.6850; 0.9592 0.9629 0.6720; 0.4519 0.7312 0.6175; 0.5218 0.2227 0.6141; 0.0269 0.9891 0.5586; 0.9588 0.4689 0.5578; 0.4612 0.2336 0.4994; 0.5301 0.7253 0.4948; 0.0313 0.4994 0.4453; 0.9571 0.9795 0.4345; 0.4649 0.7429 0.3770; 0.5247 0.2268 0.3706; 0.9986 0.4681 0.3361; 0.0238 0.0186 0.3202"}}, "notes_on_the_results": {"doubts": ["The bare film that its change counts from is only metastable, 0.28 J/m² over one that has left the phase, in r²SCAN+rVV10."]}, "run_times": ["a crystal's r²SCAN+rVV10 relaxation in VASP, with steps from PET-MAD (12 atoms): 430 s on 8 vCPUs (AMD EPYC).", "a crystal's r²SCAN+rVV10 relaxation in VASP, with steps from PET-MAD, 2 runs (12 atoms): 473 to 569 s each on 16 vCPUs (AMD EPYC, Intel Xeon).", "a search of the faces with the learned potential PET-MAD, 5 runs (48 to 51 atoms): 263 to 613 s each on 16 vCPUs (AMD EPYC, Intel Xeon).", "a film's r²SCAN+rVV10 relaxation in VASP, with steps from PET-MAD, 5 runs (48 to 51 atoms): 336 to 2,124 s each on 16 vCPUs (AMD EPYC).", "relaxations with the learned potential PET-MAD, 4 runs (48 to 51 atoms): 38 to 92 s each on 8 vCPUs (AMD EPYC, Intel Xeon).", "a film's single points in VASP, in r²SCAN+rVV10, r²SCAN, PBEsol and the LDA, with Bader's charges by critic2, 2 runs (48 to 51 atoms): 539 to 694 s each on 16 vCPUs (AMD EPYC).", "a film's one-shot HSE06 single point in VASP, after one in r²SCAN+rVV10, 2 runs (48 to 51 atoms): 557 to 814 s each on 16 vCPUs (AMD EPYC).", "a film's HSE06 single point in VASP, after one in r²SCAN+rVV10, 2 runs (48 to 51 atoms): 3,987 to 5,399 s each on 32 vCPUs (AMD EPYC, Intel Xeon).", "a crystal's single points in VASP, in r²SCAN+rVV10, r²SCAN, PBEsol and the LDA, with Bader's charges by critic2, 3 runs (12 atoms): 138 to 257 s each on 8 vCPUs (AMD EPYC, Intel Xeon).", "a crystal's one-shot HSE06 single point in VASP, after one in r²SCAN+rVV10, 4 runs (12 atoms): 124 to 135 s each on 8 vCPUs (AMD EPYC, Intel Xeon).", "a crystal's HSE06 single point in VASP, after one in r²SCAN+rVV10, 4 runs (12 atoms): 583 to 711 s each on 32 vCPUs (AMD EPYC, Intel Xeon).", "a crystal's single points in VASP, in r²SCAN+rVV10, r²SCAN, PBEsol and the LDA, with Bader's charges by critic2 (12 atoms): 176 s on 16 vCPUs (AMD EPYC).", "a molecule's r²SCAN+rVV10 relaxation in VASP, and its single points in the other functionals (3 atoms): 457 s on 16 vCPUs (AMD EPYC)."]}